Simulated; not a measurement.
{"what": "Modifying a surface, as before an etch: added HF, on bare α-Al₂O₃(0001)", "coverage": "1 HF molecule in the cell, which is 0.7 per nm², or 1/7 for each (1×1) cell of the unreconstructed face", "series": "The coverage changes, through 1, 4, 7, 10, 14 and 21 in the cell.", "method": "Plane-wave PAW DFT in our DFT code, with a smooth cutoff centred on 570 eV, a Γ-centred 2×2 mesh, a dipole correction, and Gaussian smearing of 0.02 eV, extrapolated to zero. Slabs and gases were relaxed in r²SCAN+rVV10. RPBE, rev-vdW-DF2 and HSE06 are single points on the r²SCAN+rVV10 structures and lattice, and of those only rev-vdW-DF2 has dispersion. The cell keeps the untreated lattice, so a modified layer can be strained. Energies have no zero-point, thermal or spin–orbit terms, and none is a barrier. Each slab's energy had a search for lower electronic states, spin-polarised ones included (a lighter one in HSE06). Each gas is the lowest of a few shapes, in each functional's own lowest spin, which needn't be the measured ground state.", "starting_surface": "Al₅₆O₈₄, over 137.0 Å². The slab was cut from the bulk crystal, with 4 Al–O₃–Al layers, of which the lowest is held. Its back is bare and relaxed.", "search": "Basin hopping with short anneals, on the learned potentials PET-MAD-XS and PET-MAD-S (1.6), which have no spin, tried 4,769 structures, with the added atoms on the surface, in its bonds and beneath it. The lowest structures at a neighbouring coverage (after a further search) and with other added elements were also tried here, first on a learned potential. The surface's own atoms could move, but none was added or lost. A structure didn't count if a molecule had come off (but for a hydride that hydrogen bonds hold), if two like added atoms had bonded, if one lay among the held atoms, or if it stood over 6 Å above the starting top. DFT calculated 13 of them and relaxed 11, with PET-MAD-S choosing the optimiser's steps. The lowest in this cell needn't be the real surface's form, nor one that it can reach.", "known_errors": "This surface's values haven't been checked against measurements. On elemental metals, r²SCAN+rVV10 overbound 14 measured adatoms by a mean 12% of their bonds (0.41 eV), and RPBE erred by 5%. Against nine measured enthalpies of reactions among main-group gases, the bare electronic energies were off by a mean 2% (0.16 eV) in r²SCAN+rVV10, 8% in RPBE, 5% in rev-vdW-DF2 and 2% in HSE06. Against four of tungsten's fluorides, which also lack spin–orbit coupling, r²SCAN+rVV10 overbound by a mean 7% (0.9 eV). Removal energies haven't been checked against measurements, and aren't etch rates. They can jump by several eV between coverages, with how well the hole heals. Of about 1,600 whose remaining atoms another calculation also reached, a fifth were over 10% lower with the rest in its lowest known form. RPBE's removal energies can be far below the others'. In one test each on Si, TiN and HfO₂, relaxing the slabs in RPBE at its own volume raised them by 1, 5 and 19% (up to 0.65 eV), which closed under a fifth of that difference. A second search, twice as hard and from another seed, ended over 0.05 eV a cell above or below the first in 3 of 78 plain overlayers, and in 33 of 76 rebuilt layers. Those 33 differed by a median 3% of the mean reaction energy (0.04 eV), and four by over 10%. On the same structures and one k-point, VASP differed from our DFT code by a mean 0.7% in both 173 reaction energies (0.01 eV) and 100 removal energies (0.03 eV).", "lowest_structure_in_r²SCAN+rVV10": "The added atoms lie on the surface, and break none of its back bonds. Still whole: 0 of the 1 HF.", "reaction_energies_eV (negative is downhill)": [{"reaction": "HF(g) → HF(surface, split or whole)", "mean_from_the_starting_surface": {"r²SCAN+rVV10": -2.45, "RPBE": -2.06, "rev-vdW-DF2": -2.28, "HSE06": -2.26}, "methods_on_its_sign": "they agree"}], "the_modified_layer": {"about": "All in r²SCAN+rVV10, as means over each group. For the surface's own atoms, two numbers are the values before and after the modification. Bonds are judged by distance. A back bond joins two of the starting surface's atoms, other than H and terminal groups, and counts as broken once it's 25% longer or another atom has gone into it. ICOHP (more negative for a stronger covalent bond, and not a bond energy) and the bond order ICOBI come from our DFT code's own, still provisional projection, and compare only between bonds of the same elements. Bader's charges are left out where their basins are in doubt. Löwdin's depend on the projection, and show only trends.", "added_atoms": [{"atoms": "1 F, bonded to 1 Al", "height_over_those_Å": 1.64, "Bader_charge_e": -0.89, "Löwdin_charge_e": -0.55, "F–Al": {"length_Å": 1.659, "ICOHP_eV": -7.65, "ICOBI": 0.64}}, {"atoms": "1 H, bonded to 1 O", "height_over_those_Å": 0.76, "Bader_charge_e": 0.62, "Löwdin_charge_e": 0.43, "H–O": {"length_Å": 0.97, "ICOHP_eV": -9.08, "ICOBI": 0.77}}], "lowest_and_highest_added_atom_over_the_starting_top_Å": [0.7, 2.19], "mean_distance_to_the_nearest_like_added_atom_Å": {"H": 12.58, "F": 12.58}, "the_surface's_atoms": [{"atoms": "1 Al, bonded to 1 F of the added atoms", "rise_Å": 0.55, "Bader_charge_e": [2.55, 2.59], "change_of_Löwdin_charge_e": 0.02, "back_bonds_an_atom": {"before": 3.0, "kept": 3.0}, "kept_back_bonds": {"to": "O", "length_Å": [1.687, 1.774], "ICOHP_eV": [-6.94, -5.68], "ICOBI": [0.701, 0.53]}}, {"atoms": "1 O, bonded to 1 H of the added atoms", "rise_Å": 0.08, "Bader_charge_e": [-1.71, -1.51], "change_of_Löwdin_charge_e": 0.15, "back_bonds_an_atom": {"before": 3.0, "kept": 3.0}, "kept_back_bonds": {"to": "Al", "length_Å": [1.791, 1.949], "ICOHP_eV": [-5.83, -4.07], "ICOBI": [0.517, 0.339]}}], "broken_back_bonds_in_the_cell": 0}, "levels_eV": {"about": "The edges are the highest filled and lowest empty levels on the mesh, from the vacuum over the top face. The whole slab's are often states of its untreated back. They are a thin slab's, which may be surface states, and aren't the bulk's ionisation energy or electron affinity.", "edges": {"r²SCAN+rVV10": {"before": {"whole_slab": [-6.65, -1.29]}, "after": {"whole_slab": [-7.02, -1.82]}}, "HSE06": {"before": {"whole_slab": [-7.37, -1.19]}, "after": {"whole_slab": [-7.82, -1.75]}}}, "rise_of_the_vacuum_level_over_the_held_atoms'_potential": {"r²SCAN+rVV10": 0.59, "RPBE": 0.59, "rev-vdW-DF2": 0.57, "HSE06": 0.61}}, "other_structures": {"others_that_r²SCAN+rVV10_relaxed_to_within_0.01_to_0.2_eV_a_cell": 1, "some_with_other_sites_or_bonds (which needn't be the next lowest)": [{"r²SCAN+rVV10_energy_above_this_one_eV_a_cell": 0.49, "added_atoms": "1 F bonded to 3 Al, with at least one of those over 0.6 Å above it; 1 H bonded to 1 O. Broken bonds of the surface's own: 2."}]}, "structure": {"about": "Relaxed in r²SCAN+rVV10, in Cartesian Å, and without its 63 deepest atoms.", "cell": [[12.576, 0.0, 0.0], [-6.288, 10.891, 0.0], [0.0, 0.0, 26.0]], "added": ["F 4.51 5.79 10.95", "H 4.37 7.88 9.47"], "others": ["Al 4.51 5.55 9.31", "Al -0.01 7.25 8.80", "Al 8.97 4.16 8.80", "Al 0.90 2.59 8.80", "Al 5.38 1.04 8.79", "Al -4.50 8.80 8.78", "O 4.22 7.30 8.71", "O 1.57 6.67 8.63", "O 0.62 4.25 8.63", "O -1.31 6.19 8.63", "O -0.40 1.53 8.63", "O -0.28 8.91 8.63", "O -2.03 3.58 8.63", "O 5.11 2.69 8.63", "O -2.20 10.86 8.63", "O -2.92 8.23 8.63", "O 7.67 3.10 8.62", "O -4.77 10.46 8.62", "O 8.68 5.82 8.62", "O 6.96 0.45 8.62", "O 9.60 1.17 8.62", "O 2.47 2.00 8.61", "O 2.31 9.28 8.61", "O 6.76 7.76 8.60", "O 3.22 4.65 8.59", "O 5.14 9.73 8.59", "O 6.01 5.12 8.58", "Al 3.58 10.40 8.46", "Al 12.58 0.00 7.77", "Al 8.07 1.58 7.77", "Al 7.14 6.21 7.76", "Al -0.90 4.68 7.76", "Al -1.80 9.33 7.76", "Al 3.59 3.13 7.75", "Al 2.66 7.76 7.73", "Al 1.82 5.18 7.50", "Al 0.89 9.85 7.49", "Al 10.77 2.10 7.49", "Al 6.26 3.65 7.48", "Al 2.70 0.52 7.48", "Al -2.71 6.74 7.48", "Al 5.44 8.31 7.37", "O 8.41 0.08 6.52", "O 11.14 0.46 6.52", "O 3.82 8.76 6.50", "O 2.99 6.36 6.49", "O 0.22 5.64 6.48", "O -0.62 3.22 6.48", "O -0.68 10.30 6.48", "O 6.69 2.03 6.48", "O 8.29 7.21 6.48", "O 1.10 0.97 6.48", "O -1.51 7.88 6.48", "O -3.19 9.81 6.48", "O -2.30 5.15 6.48", "O 3.88 1.65 6.48", "O 2.19 3.59 6.47", "O 9.19 2.54 6.47", "O 1.29 8.26 6.47", "O 7.46 4.78 6.47", "O 6.59 9.45 6.45", "O 5.78 6.72 6.45", "O 4.70 4.06 6.44", "Al 4.49 5.69 5.62", "Al 0.90 2.60 5.59", "Al -0.01 7.25 5.59", "Al 5.39 1.04 5.59", "Al 8.98 4.16 5.59", "Al -4.47 8.82 5.58", "Al 3.59 10.37 5.55", "Al 8.08 1.57 5.18", "Al -0.90 4.67 5.18", "Al -1.79 9.34 5.18", "Al 0.02 0.00 5.18", "Al 3.60 3.11 5.17", "Al 7.18 6.23 5.17", "Al 2.69 7.77 5.16"]}, "run_times": ["r²SCAN+rVV10 relaxation of the starting surface in our DFT code, with other functionals' single points (140 atoms): 652 s on 16 vCPUs (AMD EPYC).", "r²SCAN+rVV10 relaxations of a gas in our DFT code, with other functionals' single points (2 atoms): 1,851 s on 8 vCPUs (AMD EPYC).", "relaxations with the treatment undone, on the learned potential PET-MAD-S (1.6): 41 s on 16 vCPUs (AMD EPYC 9755).", "HSE06 single points in our DFT code, from r²SCAN+rVV10's states, 2 runs (140 to 142 atoms): 32 to 39 s each on one H200.", "basin hopping on the learned potentials PET-MAD-XS and PET-MAD-S (1.6), 3 runs (142 atoms): 1,782 to 2,517 s each on 16 vCPUs (AMD EPYC, Intel Xeon).", "r²SCAN+rVV10 relaxations of a coverage's candidates in our DFT code, with other functionals' single points (142 atoms): 2,451 s on 16 vCPUs (AMD EPYC).", "relaxations with a learned potential, and not DFT, 2 runs (142 atoms): 1 to 2 s each on one shared H100.", "a look for atoms to remove, on the learned potential PET-MAD-S (1.6): 1 s on 16 vCPUs (AMD EPYC)."]}